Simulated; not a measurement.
{"material": "amorphous SiO₂/largely crystalline HfO₂ with an oxide layer of 75% Sn and 25% Y", "family": "dipole layers between amorphous silica and largely crystalline hafnia", "design": {"dopant": "Sn", "codopant": "Y", "share": 25}, "added_cations_1e14_per_cm2": {"Sn": 5.44, "Y": 1.81}, "method": "Learned potentials made this structure. NEP89 quenched the two films, and PET-MAD relaxed them, and then, with every mass set to 25 u, melted the middle of the stack at 5000 K, held it at 3200 K for 4.5 ps, cooled it to 1400 K in 9 ps and then to 100 K, and relaxed it. r²SCAN at 500 eV (PAW, Γ point, dipole correction) then relaxed it for up to 12 steps, towards 0.12 eV/Å. Atoms tagged 0 stayed where the potentials put them, and those tagged 2 moved as one body. The undoped stacks' and crystalline oxides' values were calculated beforehand in the DFT code, with the same PAW files. A threshold shift is the vacuum step of a blank, which is the same stack with a layer of HfO₂, less this stack's.", "check_against_measurements": "This method missed its check: for six elements, differences between mean shifts were 0.32 V off, where 0.25 was allowed and predicting no change gives 0.44. That supports a large change's direction, and not its size. The other quantities are unchecked. No measured shift was compared for Sn. Measured with Y alone, in other stacks: −0.14 V for 0.1 nm of its oxide, and −0.22 V for 0.7 nm (Zheng et al., IEEE Transactions on Electron Devices, 2022).", "limits": "There is no silicon channel, gate metal or fixed charge, and the layer was put at the interface by hand. The potentials have no explicit long-range electrostatics. PET-MAD's energies favour large dipoles more than r²SCAN's do, so it probably exaggerates differences between layers. The slab's free faces can set its gap. The melt's height is fixed by an assumed volume for each oxide, which the added thickness mostly repeats.", "note": "This is one small glass. Its step scatters from glass to glass by 0.6 to 1.2 V, depending on the layer, so only the mean of many is a prediction. A state's shares are as the DFT code divides it among the atoms, and another division would give other shares.", "zero_of_the_shifts": "The blank only adds HfO₂ to HfO₂, which should shift nothing, yet its vacuum step lies 0.26 ± 0.05 V from that of the stack with no layer, for an unknown cause. So the zero of these shifts is unsure by about that much, and those from the blank were mostly more negative than the measured ones. This layer's mean shift is negative from the blank and positive from the stack with no layer, so the calculation doesn't show which way it moves a threshold.", "threshold_shift_of_all_cells_V": {"mean": -0.056, "standard_error": 0.067, "cells": 123, "mean_from_the_stack_with_no_layer": 0.187}, "r2SCAN": {"vacuum_step_hafnia_less_silica_eV": -0.878, "slab_gap_eV": 2.812, "highest_filled_state_shares": {"Si": 0.0, "O": 0.96, "Hf": 0.04, "Y": 0.0, "Sn": 0.0}, "lowest_empty_state_shares": {"Si": 0.06, "O": 0.54, "Hf": 0.01, "Y": 0.01, "Sn": 0.38}, "threshold_shift_V": -0.648, "largest_force_left_eV_per_angstrom": 0.097, "dopants": {"Sn": {"effective_coordination_number": 4.58, "oxygen_bond_angstrom": 2.001, "share_of_its_oxygens_on_Si": 0.52, "share_of_its_oxygens_on_Hf": 0.41}, "Y": {"effective_coordination_number": 4.67, "oxygen_bond_angstrom": 2.247, "share_of_its_oxygens_on_Si": 0.2, "share_of_its_oxygens_on_Hf": 0.5}}, "Si_O_Si_bridges": 40, "oxygens_on_one_Si": 16, "O_O_bonds": 0}, "structure_from_the_learned_potentials": {"cell_angstrom": [10.5, 10.5, 30.0], "elements": "Si Si O O Si O Si O Si Si O O O O O O Si O O Si O O Si O O O O O Si O O O O Si O O Si Si O O Si O Si Si O O Si Si O O O O O O Si O O O O O O O Si O O Si O Si Si O O Si O O O Hf Hf O Hf Hf O Hf Hf O O O O O O Hf O O O O O O O O O Hf Hf O O O Hf Hf O O O Hf O O O O Hf O Hf O O Hf Hf O Hf Hf Hf Hf O O O O O Hf O Hf O O O O O Hf O O O Hf O Y O Sn O Sn Sn O O O Sn O O O O O Sn O O Y Sn O O", "tags": "10101111000111100010000110110000000110011110001110101001110001100001000111221222111212212211122122212112111212222121112212112121112222112121112211111111111111111111111", "positions_angstrom": [[9.72, 4.1, 11.796], [3.743, 7.962, 6.488], [9.868, 0.565, 13.784], [6.683, 7.696, 8.382], [9.856, 6.764, 12.41], [1.265, 8.0, 9.726], [7.862, 9.918, 11.274], [2.718, 5.634, 9.58], [7.82, 4.75, 7.54], [2.595, 2.684, 7.817], [5.491, 1.182, 6.654], [3.963, 2.055, 15.401], [6.172, 5.228, 13.185], [6.425, 7.695, 15.265], [6.546, 9.824, 10.316], [7.615, 5.301, 9.059], [2.109, 6.927, 8.797], [10.08, 1.79, 8.653], [6.457, 6.563, 10.888], [6.416, 6.373, 9.267], [4.412, 10.348, 8.616], [3.906, 3.559, 8.136], [4.159, 0.345, 7.08], [8.31, 0.984, 11.545], [7.535, 9.278, 12.673], [9.396, 4.462, 7.377], [9.836, 7.59, 18.41], [4.539, 1.003, 11.011], [6.806, 7.455, 6.771], [1.114, 6.364, 7.665], [6.284, 1.548, 9.15], [2.072, 2.208, 9.253], [2.573, 7.153, 5.635], [4.028, 4.717, 9.257], [5.128, 5.672, 8.604], [0.011, 3.625, 10.464], [10.13, 8.185, 9.884], [6.64, 1.864, 7.585], [7.368, 5.939, 6.515], [3.708, 3.68, 13.233], [1.134, 10.191, 16.629], [9.71, 2.82, 12.817], [9.72, 1.24, 12.29], [9.496, 8.738, 6.843], [3.752, 9.564, 6.187], [1.523, 3.654, 7.144], [5.447, 1.32, 15.005], [0.552, 2.179, 9.883], [4.649, 4.054, 10.611], [0.493, 5.216, 5.448], [8.289, 6.738, 12.912], [6.892, 3.44, 7.308], [1.924, 9.24, 15.55], [9.544, 8.254, 8.404], [1.056, 6.641, 6.073], [9.776, 6.89, 10.798], [9.298, 9.364, 10.637], [0.41, 1.166, 11.158], [3.296, 7.754, 8.052], [2.926, 1.389, 6.926], [8.011, 1.134, 7.187], [7.607, 9.725, 16.562], [2.906, 2.908, 14.374], [10.473, 7.84, 5.89], [5.292, 7.533, 6.155], [9.605, 1.288, 7.159], [10.063, 10.273, 6.778], [5.406, 0.368, 9.805], [0.107, 3.94, 6.44], [7.954, 8.522, 6.3], [10.096, 2.412, 6.051], [7.223, 5.775, 12.098], [3.28, 10.267, 20.201], [5.874, 9.218, 20.878], [1.858, 4.007, 22.736], [8.578, 0.506, 24.117], [5.011, 4.003, 20.367], [4.577, 7.512, 22.542], [3.331, 0.508, 24.127], [5.992, 2.258, 23.017], [2.285, 7.021, 18.794], [8.722, 9.29, 18.164], [2.909, 2.804, 17.316], [9.829, 4.01, 22.531], [0.77, 2.25, 20.948], [9.828, 0.509, 22.535], [4.627, 2.261, 24.493], [9.917, 0.311, 19.231], [4.577, 0.512, 22.539], [0.745, 5.758, 23.017], [7.21, 0.354, 19.251], [6.843, 4.025, 19.143], [5.646, 2.209, 20.958], [9.826, 7.509, 22.532], [1.858, 7.51, 22.737], [6.952, 8.014, 18.398], [9.876, 2.261, 24.491], [7.436, 9.259, 24.541], [7.435, 5.754, 24.546], [8.566, 0.509, 20.706], [5.992, 9.258, 23.019], [4.26, 7.671, 17.373], [8.506, 6.256, 20.566], [2.185, 2.258, 24.552], [6.925, 7.562, 20.317], [5.25, 0.504, 19.873], [3.922, 6.025, 15.273], [2.186, 9.259, 24.552], [4.78, 9.978, 18.163], [3.33, 7.508, 24.129], [7.107, 0.508, 22.726], [4.577, 4.016, 22.542], [1.857, 0.508, 22.739], [3.171, 4.33, 20.125], [0.745, 2.258, 23.021], [6.5, 2.008, 16.04], [3.024, 5.985, 17.088], [5.882, 5.792, 20.864], [9.877, 9.254, 24.492], [8.581, 7.504, 24.118], [8.454, 4.226, 20.406], [7.434, 2.256, 24.54], [1.363, 0.52, 20.041], [10.276, 7.429, 20.34], [0.744, 9.257, 23.02], [3.209, 8.727, 18.813], [7.108, 4.008, 22.727], [9.798, 4.216, 19.006], [8.37, 2.377, 20.998], [1.772, 1.996, 13.682], [7.104, 7.506, 22.733], [3.33, 4.008, 24.128], [9.876, 5.755, 24.488], [8.58, 4.005, 24.116], [0.696, 5.689, 20.869], [9.702, 3.514, 15.799], [4.627, 5.759, 24.503], [9.32, 7.127, 15.547], [2.184, 5.759, 24.548], [1.276, 3.962, 19.854], [1.288, 1.281, 16.362], [8.582, 8.838, 20.41], [4.629, 9.261, 24.498], [5.99, 5.756, 23.024], [4.767, 2.256, 18.515], [8.186, 8.847, 14.597], [8.167, 4.536, 11.574], [4.814, 2.67, 11.982], [6.975, 4.911, 16.343], [5.762, 8.94, 16.746], [0.623, 7.812, 15.155], [0.814, 9.143, 20.853], [10.484, 5.276, 12.627], [1.287, 6.266, 16.106], [0.172, 2.182, 14.849], [5.3, 10.244, 15.231], [1.703, 4.413, 17.887], [0.154, 7.924, 13.202], [2.162, 3.698, 15.557], [1.739, 9.896, 18.122], [5.813, 5.849, 15.033], [1.997, 2.05, 18.872], [4.314, 4.393, 17.408], [9.9, 5.3, 16.911], [6.135, 3.4, 17.37], [5.773, 1.77, 13.472], [10.11, 9.654, 16.517]]}, "structure_after_r2SCAN": {"cell_angstrom": [10.5, 10.5, 30.0], "elements": "Si Si O O Si O Si O Si Si O O O O O O Si O O Si O O Si O O O O O Si O O O O Si O O Si Si O O Si O Si Si O O Si Si O O O O O O Si O O O O O O O Si O O Si O Si Si O O Si O O O Hf Hf O Hf Hf O Hf Hf O O O O O O Hf O O O O O O O O O Hf Hf O O O Hf Hf O O O Hf O O O O Hf O Hf O O Hf Hf O Hf Hf Hf Hf O O O O O Hf O Hf O O O O O Hf O O O Hf O Y O Sn O Sn Sn O O O Sn O O O O O Sn O O Y Sn O O", "tags": "10101111000111100010000110110000000110011110001110101001110001100001000111221222111212212211122122212112111212222121112212112121112222112121112211111111111111111111111", "positions_angstrom": [[9.69, 4.042, 11.751], [3.743, 7.962, 6.488], [9.807, 0.486, 13.702], [6.683, 7.696, 8.382], [9.695, 6.704, 12.4], [1.243, 7.955, 9.753], [7.85, 9.896, 11.21], [2.719, 5.633, 9.573], [7.82, 4.75, 7.54], [2.595, 2.684, 7.817], [5.491, 1.182, 6.654], [3.875, 1.888, 15.352], [6.064, 4.9, 13.03], [6.148, 7.422, 15.065], [6.532, 9.798, 10.258], [7.615, 5.301, 9.059], [2.109, 6.927, 8.797], [10.08, 1.79, 8.653], [6.394, 6.503, 10.887], [6.416, 6.373, 9.267], [4.412, 10.348, 8.616], [3.906, 3.559, 8.136], [4.159, 0.345, 7.08], [8.256, 0.967, 11.499], [7.532, 9.184, 12.571], [9.396, 4.462, 7.377], [9.595, 7.292, 18.307], [4.579, 1.038, 11.027], [6.806, 7.455, 6.771], [1.114, 6.364, 7.665], [6.284, 1.548, 9.15], [2.072, 2.208, 9.253], [2.573, 7.153, 5.635], [4.028, 4.717, 9.257], [5.128, 5.672, 8.604], [0.033, 3.616, 10.44], [10.113, 8.176, 9.889], [6.64, 1.864, 7.585], [7.368, 5.939, 6.515], [3.608, 3.544, 13.203], [0.955, 9.956, 16.536], [9.689, 2.768, 12.764], [9.68, 1.186, 12.238], [9.496, 8.738, 6.843], [3.752, 9.564, 6.187], [1.523, 3.654, 7.144], [5.35, 1.124, 14.96], [0.559, 2.164, 9.875], [4.658, 4.06, 10.609], [0.493, 5.216, 5.448], [8.122, 6.565, 12.896], [6.892, 3.44, 7.308], [1.771, 8.991, 15.507], [9.544, 8.254, 8.404], [1.056, 6.641, 6.073], [9.658, 6.909, 10.798], [9.317, 9.397, 10.6], [0.382, 1.133, 11.118], [3.296, 7.754, 8.052], [2.926, 1.389, 6.926], [8.011, 1.134, 7.187], [7.389, 9.398, 16.437], [2.824, 2.72, 14.317], [10.473, 7.84, 5.89], [5.292, 7.533, 6.155], [9.605, 1.288, 7.159], [10.063, 10.273, 6.778], [5.401, 0.376, 9.808], [0.107, 3.94, 6.44], [7.954, 8.522, 6.3], [10.096, 2.412, 6.051], [7.128, 5.594, 12.021], [3.02, 9.968, 20.068], [5.557, 8.899, 20.733], [1.541, 3.698, 22.608], [8.26, 0.197, 23.99], [4.731, 3.712, 20.232], [4.259, 7.203, 22.415], [3.014, 0.2, 24.0], [5.675, 1.949, 22.889], [2.12, 6.732, 18.679], [8.459, 8.978, 18.061], [2.701, 2.54, 17.284], [9.511, 3.702, 22.404], [0.432, 1.924, 20.822], [9.51, 0.2, 22.408], [4.31, 1.953, 24.366], [9.649, 0.001, 19.089], [4.26, 0.203, 22.412], [0.427, 5.45, 22.89], [6.942, 0.041, 19.146], [6.614, 3.747, 19.053], [5.332, 1.907, 20.833], [9.508, 7.201, 22.405], [1.54, 7.202, 22.61], [6.666, 7.714, 18.26], [9.558, 1.952, 24.364], [7.118, 8.95, 24.414], [7.117, 5.445, 24.419], [8.317, 0.224, 20.574], [5.674, 8.95, 22.892], [3.999, 7.436, 17.158], [8.194, 5.949, 20.439], [1.867, 1.95, 24.425], [6.614, 7.251, 20.178], [4.988, 0.21, 19.752], [3.713, 5.664, 15.136], [1.868, 8.95, 24.424], [4.531, 9.729, 17.998], [3.012, 7.2, 24.002], [6.789, 0.199, 22.598], [4.26, 3.707, 22.414], [1.54, 0.2, 22.612], [2.888, 4.034, 20.026], [0.427, 1.949, 22.893], [6.362, 1.669, 16.109], [2.811, 5.71, 16.961], [5.562, 5.509, 20.733], [9.559, 8.946, 24.364], [8.263, 7.196, 23.991], [8.238, 3.92, 20.327], [7.116, 1.947, 24.413], [1.104, 0.204, 19.934], [9.961, 7.132, 20.254], [0.426, 8.949, 22.893], [3.0, 8.45, 18.668], [6.79, 3.7, 22.599], [9.55, 3.88, 18.904], [8.019, 2.069, 20.893], [1.714, 1.792, 13.622], [6.786, 7.198, 22.606], [3.012, 3.699, 24.001], [9.558, 5.447, 24.361], [8.263, 3.697, 23.989], [0.374, 5.377, 20.742], [9.538, 3.285, 15.725], [4.309, 5.45, 24.376], [9.083, 6.835, 15.528], [1.866, 5.45, 24.421], [1.007, 3.638, 19.762], [1.126, 1.045, 16.304], [8.279, 8.531, 20.27], [4.311, 8.952, 24.37], [5.672, 5.447, 22.897], [4.506, 1.985, 18.411], [7.969, 8.522, 14.48], [8.128, 4.422, 11.475], [4.892, 2.709, 12.011], [6.717, 4.592, 16.176], [5.51, 8.693, 16.568], [0.358, 7.634, 15.21], [0.495, 8.852, 20.745], [10.389, 5.248, 12.585], [1.077, 6.027, 16.001], [0.12, 2.045, 14.784], [5.144, 10.041, 15.059], [1.463, 4.142, 17.806], [-0.136, 7.874, 13.278], [2.006, 3.466, 15.494], [1.484, 9.613, 18.04], [5.594, 5.552, 14.88], [1.757, 1.76, 18.802], [4.112, 4.169, 17.417], [9.726, 5.037, 16.865], [5.905, 3.145, 17.294], [5.768, 1.735, 13.508], [9.936, 9.365, 16.383]]}, "run_times": ["melt and quench of 2 cells with the learned potential PET-MAD, 64 runs (167 atoms): 2,192 to 5,399 s each on 4 vCPUs (AMD EPYC, Intel Xeon).", "r²SCAN relaxation, 127 runs (167 atoms): 117 to 1,279 s each on 16 vCPUs (AMD EPYC, Intel Xeon).", "HSE06 single point, 4 runs (167 atoms): 496 to 995 s each on 16 vCPUs (AMD EPYC, Intel Xeon)."]}